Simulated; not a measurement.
{"formula": "Sn3Te2Se", "space_group": "Immm", "property": "band gap", "method": {"name": "HSE06, without phonons or spin–orbit coupling, but for the values that name the coupling", "program": "dft", "known_error": "In our tests HSE06 closed several narrow gaps, of up to 0.3 eV, and an optical one of 0.75 eV. A zero can also be false where the real crystal has a lower symmetry."}, "notes": ["The calculation keeps the crystal's symmetry, so it could miss a gap that needs orbitals or charges to order, or atoms to pair.", "The change that spin–orbit coupling makes to the gap is from HSE06 made self-consistent with it.", "A gap that the coupling opens usually lies between inverted bands.", "The remaining notes are on the crystal's structure and ground state.", "The ground state's two gaps alone don't show whether spin–orbit coupling has inverted the bands."], "caution": "The crystal's structure or ground state is in some doubt; see the notes after the results.", "structure": {"cell": {"a": 4.396, "b": 6.24, "c": 13.161}, "sites": [["Sn", "2a", 0, 0, 0], ["Sn", "4i", 0, 0, 0.3438], ["Te", "4j", 0.5, 0, 0.1712], ["Se", "2d", 0.5, 0, 0.5]], "relaxed_in": "r²SCAN+rVV10", "starting_structure": "a calculated one from the Alexandria database"}, "values": {"band_gap_eV": 0.0, "band_gap_with_spin_orbit_eV": 0.15}, "ground_state": {"method": "r²SCAN+rVV10", "program": "dft", "energy_above_hull_meV_per_atom": 29, "band_gap_eV": 0.0, "band_gap_with_spin_orbit_eV": 0.16, "magnetic_order": "none"}, "notes_on_the_results": {"notes": ["The bands touch, cross or nearly do, so any gap is under 0.05 eV.", "The band edges aren't followed once the gap has closed, so how far the bands overlap or have crossed is unknown.", "The remaining notes are on the crystal's structure and ground state.", "Another structure of this formula, one from the Materials Project in space group P-3m1, lies 9 meV per atom below the crystal.", "The ground state's bands, in r²SCAN+rVV10, touch or overlap only slightly, and that functional can close a real gap."]}, "run_times": {"this_property": ["HSE06 single point with band energies (6 atoms, 72 k-points, bands at 10 k-points): 26 s on 16 vCPUs (AMD EPYC).", "HSE06+SOC single point with band energies, 4 runs (6 atoms, 72 k-points): from 1.9 min (bands at 15 k-points) to 2.5 min (bands at 14 k-points) on 16 vCPUs (AMD EPYC), summing to 8.8 min.", "Together these used 2.5 vCPU-hours."]}}